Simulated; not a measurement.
{"what": "The passage of one Al atom through graphene with a six-atom hole (one ring) whose 6 rim atoms are replaced by N.", "series": ["Metals through graphene with a six-atom hole (one ring) whose 6 rim atoms are replaced by N (the metal changes)", "Al through openings in graphene (the opening changes)"], "method": "Plane-wave PAW DFT in our DFT code, with a smooth cutoff about 510 eV, Gaussian smearing of 0.05 eV, a dipole correction and a search for lower electronic states at each minimum and top. Structures, and every value that names no other method, are from r²SCAN+rVV10 on a shifted 2×2 k-mesh, at its own lattice constant. The values of HSE06+rVV10, rev-vdW-DF2, RPBE are single points at those structures, and not their own minima or saddles. HSE06's rVV10 has our DFT code's own fitted damping. RPBE has no dispersion. Each value under energies includes the change that r²SCAN+rVV10 gave on a shifted 4×4 k-mesh. The periodic cell is neutral, with one guest, and the sheet free-standing, with no substrate, metal film or field. Energies are static, with no zero-point or thermal terms, and with collinear spin and no spin–orbit coupling.", "search": "The learned potential PET-MAD-S 1.6 proposed the structures: it dropped the atom on up to ten spots of each face (or of one, where they're alike) and put it at 16 random places in the sheet, all within 3.4 Å of the defect's middle. The minima and tops given here were then relaxed in r²SCAN+rVV10, with every atom free and the cell fixed, the tops by a climbing elastic band. The atom was also dropped into the widest channel in r²SCAN+rVV10 itself. The path is the lowest over all those hops, which may be joined through copies by symmetry. Hops that looked far lower than the highest weren't climbed. No path was tried on which the atom stays behind in place of one of the sheet's, so a lower route may exist. The landings and the path were chosen on the coarser k-mesh. In choosing the deepest minimum, one more within 0.15 eV of the lowest was also compared on the finer one.", "lab_check": "The barriers are unchecked, as we found no measured one for a metal's passage through a known opening. Against related measurements, mostly on supported sheets or bulk crystals, r²SCAN+rVV10 missed two of our marks. Taking a top under the free atom's energy plus 0.3 eV as passable, it gave 4 of 5 reported outcomes (3 of them inferred with DFT's help), but not the only one that was blocked, Au at bilayer silica. For K on graphene it gave a binding 46% (0.46 eV) stronger, and a height just over 7% lower, than those on graphite, against marks of 25% and 7%. It met our marks on 6 bond lengths in graphene's holes (1.2% off on average; 4 are EXAFS fits of N-doped carbon powders) and on adatoms' sites and magnetism (5 of 6 right, but not Co's site).", "known_errors": "The search can miss a lower path or minimum. A second one, with other random starts and twice the effort, moved 5 of 58 random cases' barriers by over 0.1 eV: one down by 0.4 eV (53%), and four up by 8 to 14%. Another learned potential led DFT to a barrier over 0.1 eV lower in 2 of 27 (by 4 to 5%), and to such a deeper minimum in 1 of 28 (by 7% of its binding). Cells about twice as large moved 10 barriers by 0.05 eV on average (1.5% of their mean, but 45% of the smallest), and their binding energies by up to 7%, though the cases that depend most on the k-mesh weren't among them. In 4 cases VASP, on the same structures, differed by up to 0.02 eV in the barrier (at most 8%) and up to 0.13 eV in the binding energy (29% of that one).", "definitions": "A minimum counts if the guest has pulled none of the sheet's atoms from its place and lies within 4.2 Å of the defect's axis, or else only where no other was found. A landing is the lowest such one that an atom dropped from that side relaxed into, which can lie within the sheet, or at which the proposed paths stopped at over 0.5 Å from the middle on that side, if the way from there has the same top. A barrier is the path's top over that landing, so it leaves out the energy to get away again afterwards. The binding energy is the free atom's and the empty sheet's, less that of the deepest minimum that counts, which needn't lie on the path. A height is over the sheet's middle plane, as that lies about the atom. The solid metal is fcc Al.", "empty_sheet": {"cell": "C60N6", "unstrained_lattice_constant_A": 2.455, "faces_are_alike": true, "widest_straight_channel_radius_to_the_nuclei_A": 2.84, "buckling_A": 0.01, "cell_moment_muB": {"r²SCAN+rVV10": 0.0, "HSE06+rVV10": 0.0, "rev-vdW-DF2": 0.0, "RPBE": 0.0}, "work_function_of_the_upper_face_eV": 4.77, "about": "This is the lowest form that was found from starts near the plain cut. One whose atoms have hopped to other sites could be lower.", "largest_move_as_the_opening_relaxed_A": 0.07}, "free_atom_moment_muB": {"r²SCAN+rVV10": 1.0, "HSE06+rVV10": 1.0, "rev-vdW-DF2": 1.0, "RPBE": 1.0}, "outcome": "From above the atom relaxes as far as it does from below, so no barrier was found on the way in. What holds it back is the depth of its minimum. In r²SCAN+rVV10 the opening holds the atom 3.4 eV more tightly than the perfect sheet does, so getting away costs more than passing.", "energies": {"barrier_from_above_eV": {"r²SCAN+rVV10": 0.0}, "binding_energy_eV": {"r²SCAN+rVV10": 4.48, "HSE06+rVV10": 4.21, "rev-vdW-DF2": 4.22, "RPBE": 3.58}, "deepest_minimum_over_the_solid_metal_eV": {"r²SCAN+rVV10": -0.74}, "deepest_minimum_over_an_adatom_on_the_perfect_sheet_eV": {"r²SCAN+rVV10": -3.4, "HSE06+rVV10": -3.08, "rev-vdW-DF2": -3.07, "RPBE": -2.93}}, "agreement": {"binding_energy": "The 4 functionals span 0.90 eV (20% of r²SCAN+rVV10's value), and agree on the sign."}, "landing_from_above": {"height_A": 0.0, "nearest_neighbours_A": {"N": [1.94, 1.94]}, "guest_hirshfeld_moment_muB": 0.81, "guest_bader_charge_e": 1.61, "largest_move_of_a_sheet_atom_A": 0.07, "cell_moment_muB": {"r²SCAN+rVV10": 1.0, "HSE06+rVV10": 1.0, "rev-vdW-DF2": 1.0, "RPBE": 1.0}, "work_function_of_the_upper_face_eV": 4.17}, "structures": {"about": "Cartesian positions in Å, from r²SCAN+rVV10, of the guest and of 24 of the sheet's atoms about its way.", "cell": [[14.728, 0.0, 0.0], [-7.364, 12.755, 0.0], [0.0, 0.0, 14.0]], "empty": ["C -1.16 3.50 0.00", "N 0.00 2.84 0.00", "C -1.22 4.94 0.00", "C 2.45 -2.76 0.00", "N 2.46 -1.42 0.00", "N 2.46 1.42 -0.01", "C 3.62 0.74 -0.01", "C 1.16 3.50 -0.01", "C 2.45 2.76 -0.01", "C 1.22 4.94 0.00", "C 3.62 -0.74 -0.01", "C 4.89 -1.41 -0.01", "C 4.89 1.41 -0.01", "C 3.67 3.53 -0.01", "C -3.62 0.74 0.01", "C -2.45 -2.76 0.01", "C -1.16 -3.50 0.01", "C -3.62 -0.74 0.01", "N -2.46 -1.42 0.01", "N -2.46 1.42 0.00", "C -3.66 3.53 0.00", "C -2.45 2.76 0.00", "N 0.00 -2.84 0.00", "C 1.16 -3.50 0.00"], "landing_from_above": ["Al 0.53 0.91 0.00", "C -1.18 3.48 -0.01", "N 0.04 2.79 -0.01", "C -1.21 4.90 0.00", "C 2.44 -2.76 0.00", "N 2.44 -1.41 0.00", "N 2.39 1.43 -0.01", "C 3.60 0.72 -0.01", "C 1.23 3.54 -0.01", "C 2.45 2.83 -0.01", "C 1.23 4.95 -0.01", "C 3.62 -0.73 0.00", "C 4.89 -1.41 0.00", "C 4.85 1.40 -0.01", "C 3.67 3.54 -0.01", "C -3.61 0.74 0.00", "C -2.45 -2.76 0.01", "C -1.17 -3.50 0.01", "C -3.62 -0.75 0.01", "N -2.46 -1.42 0.01", "N -2.45 1.41 0.00", "C -3.66 3.53 0.00", "C -2.44 2.77 0.00", "N 0.00 -2.84 0.01", "C 1.16 -3.50 0.01"]}, "run_times": ["relaxation with r²SCAN+rVV10 in our DFT code (2 atoms): 4 s on 8 vCPUs (AMD EPYC).", "starting structures, relaxed by the learned potential PET-MAD-S 1.6 (66 atoms): 56 s on 4 vCPUs (AMD EPYC).", "r²SCAN+rVV10 relaxations in our DFT code, with searches for lower electronic states, 8 runs (66 to 67 atoms): 69 to 424 s each on 16 vCPUs (AMD EPYC, Intel Xeon).", "a search for resting places and paths, by the learned potential PET-MAD-S 1.6 (67 atoms): 128 s on 8 vCPUs (AMD EPYC).", "single points in our DFT code, with searches for lower electronic states, by r²SCAN+rVV10, rev-vdW-DF2, RPBE, 4 runs (1 to 67 atoms): 186 to 942 s each on 16 vCPUs (AMD EPYC, Intel Xeon 6975P-C).", "HSE06+rVV10 single point in our DFT code, started from r²SCAN+rVV10's, with searches for lower electronic states, 3 runs (1 to 67 atoms): 24 to 45 s each on one H200.", "r²SCAN+rVV10 relaxation of the solid metal in our DFT code (1 atoms): 8 s on 8 vCPUs (AMD EPYC)."]}